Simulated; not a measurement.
{"formula": "Pd8GaSb2", "space_group": "Immm", "property": "orbital make-up of the electronic states", "method": {"name": "r²SCAN, with Löwdin's projections of the states", "program": "our DFT code", "known_error": "In our tests on 61 crystals, our DFT code and VASP agreed within 0.05 eV on a centre and 1 point on a share nine times in ten, but another choice of orbitals often changes a share by 10 to 60% of itself, and typically moves a centre by 0.1 eV, or by 0.3 for an early metal's d and 0.7 for a metal's p."}, "notes": ["Our DFT code projects the states on free atoms' orbitals, made orthogonal by Löwdin's method, and our own script averages over energy, so counts and shares are approximate.", "A shell's centre is the mean energy of the middle 80% of its filled states, over all its element's atoms, and its marks are the means around their 10% and 90% points. Its count includes its share of the bonds, so a formally empty shell has one too.", "Energies are from the Fermi level, and states are counted down to −12 eV, or −17 for Ga 4s, Ga 4p, Sb 5s and Sb 5p. A shell may have gaps between its marks, so its centre is a mean and needn't be a level. Weight in a distant band can pull a mark far out, and the centre too.", "Densities of states are of both spins, and are converged to about 5%, except beside narrow peaks and in dips. Those at the Fermi level are averaged over about 0.1 eV, so beside a steep edge they take in its tail.", "The rest of the states lies in shells that aren't named, such as most elements' outer s, or in no orbital, as between the atoms. Most metals' empty p shells aren't projected on, so their neighbours' counts and shares take in part of that weight.", "These states are calculated without spin–orbit coupling, which would split Sb 5p."], "values": {"filled_shells": {"Pd 4d": {"electrons_per_atom": 9.4, "centre_eV": -3.1, "lower_mark_eV": -5.1, "upper_mark_eV": -1.4}, "Ga 4s": {"electrons_per_atom": 1.2, "centre_eV": -7.02, "lower_mark_eV": -8.3, "upper_mark_eV": -1.5}, "Ga 4p": {"electrons_per_atom": 2.1, "centre_eV": -3.86, "lower_mark_eV": -6.1, "upper_mark_eV": -0.8}, "Sb 5s": {"electrons_per_atom": 1.5, "centre_eV": -10.51, "lower_mark_eV": -11.6, "upper_mark_eV": -3.2}, "Sb 5p": {"electrons_per_atom": 3.2, "centre_eV": -4.68, "lower_mark_eV": -6.3, "upper_mark_eV": -1.0}}, "states_at_the_fermi_level_per_eV_per_atom": 0.31, "mean_states_per_eV_per_atom_in_ranges_from_the_fermi_level": {"−1.5 to 0 eV": 0.62, "−0.3 to 0 eV": 0.3, "0 to 0.3 eV": 0.31, "0 to 1.5 eV": 0.36}, "shares_at_the_fermi_level_percent": {"Pd 4d": 51, "Sb 5p": 23, "Ga 4p": 9, "Sb 5s": 4, "Ga 4s": 2, "the rest": 12}, "states_at_the_fermi_level_per_eV_per_atom_of_its_element": {"Pd 4d": 0.21, "Ga 4s": 0.061, "Ga 4p": 0.3, "Sb 5s": 0.06, "Sb 5p": 0.38}}, "structure": {"cell": {"a": 4.093, "b": 7.483, "c": 11.774}, "sites": [["Pd", "4g", 0, 0.3034, 0], ["Pd", "4i", 0, 0, 0.133], ["Pd", "8l", 0, 0.2341, 0.3385], ["Ga", "2b", 0, 0.5, 0.5], ["Sb", "4j", 0.5, 0, 0.3145]], "relaxed_in": "r²SCAN", "starting_structure": "a calculated one from the Alexandria database"}, "ground_state": {"method": "r²SCAN", "program": "our DFT code", "energy_above_hull_meV_per_atom": 34, "magnetic_order": "none"}, "notes_on_the_results": {"notes": ["Within 1.5 eV of the Fermi level the density of states, per eV and atom and averaged over about 0.1 eV, is highest (1.35) at the lower end of that range. Within 1.5 eV of the Fermi level it is lowest (0.29) at the upper end of that range."]}, "run_times": {"this_property": ["Our DFT code, r²SCAN single point with density of states (11 atoms, 10×10×10 k-mesh, 18×18×18 k-mesh for the density of states): 3.3 min on 16 vCPUs (Intel Xeon)."]}}